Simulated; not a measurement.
{"title": "A matched pair for the selective deposition of HfO₂: HfCl₄, with Et₂S₂ as the inhibitor, on W(110) and on SiO₂", "precursor": "HfCl₄ [hafnium tetrachloride]", "inhibitor": "Et₂S₂ [diethyl disulfide]", "series": ["Selective deposition: HfCl₄ [hafnium tetrachloride], after each inhibitor, on two surfaces. The first is bare W(110), and the second is amorphous SiO₂ with 4.1 OH per nm²"], "method": "Plane-wave PAW DFT, on periodic slabs. Learned potentials quenched any glass and proposed the poses and paths, and r²SCAN+rVV10 refined the lowest, so it gives the structures, bond lengths and charges. The other functionals' energies are single points on those structures, with hybrids only where the slab has a gap. A lower pose or path may exist, and only a few sorts of first reaction were searched. On a layer those were up to three sorts at what is left of the surface, and one attack on the inhibitor.", "known_errors": "Such calculations failed our test of whether they predict a measured selectivity. A kinetic rule, which we fixed beforehand, turned their energies into a call of growth on one surface, on the other, or with no selectivity. It was right for 22 of 50 published cases (44%), where always saying “no selectivity” is right for 25. Of the 25 selective cases it got 6 and had 3 backwards, and it called 9 of the other 25 selective. Where all the functionals agreed it was right for 19 of 38. On 24 further cases it got 11, as does that same guess. This tests the slabs, the energies and that rule together, and says nothing of any one energy's accuracy. The simpler comparisons of rates that are given here weren't tested themselves, and neither they nor the methods' agreement should be read as a forecast of whether or where a film grows. Each surface is one small, ideal patch, which is taken to stay as it is. A rate is that of the most reactive site that was found, however scarce, so a face with few such sites can seem as reactive as one with many. Steps, grain boundaries, dirt, later reactions, the precursor's decomposition in the gas and the growth of nuclei are left out, so a ratio of first steps' rates isn't a film's selectivity. This method's transition states missed our check against measurements: r²SCAN+rVV10 put 18 of 19, mostly of small molecules on silicon and metals, lower against the gas than experiments do, and was off by 0.38 eV on average (76% of their mean size, or 3.7 decades in a rate at 250 °C), and rev-vdW-DF2 by 0.30 eV (59%). A second check judged r²SCAN+rVV10's mean errors by pass marks that we fixed beforehand. Its measurements are mostly of small molecules, and its desorptions mostly of weakly bound ones, near 200 K. The 55 free-energy barriers to desorption from metals were 22% off, mostly too high, which passes, but is no better than guessing one value for all (rev-vdW-DF2 was 30% off, mostly too low, and misses). Without Au and Ag r²SCAN+rVV10's error is 32%, which would miss. The 31 on bare oxides and graphite were 18% off, which passes (rev-vdW-DF2 was 29% off, and misses). The 20 prefactors of desorption were 1.5 decades off, mostly too high, which only just passes, but is no better than guessing one value for all. The 16 free-energy barriers to a first reaction on metals were 26% off, mostly too low, which misses (rev-vdW-DF2 was 26% off, mostly too low, and misses). The 14 free-energy barriers to a layer's decomposition on metals were 51% off, mostly too high, which misses, and is no better than guessing one value for all (rev-vdW-DF2 was 50% off, and misses). The worst was four times too high, in a perfect layer that left its fragments no free site, and 3 more layers gave no value. The 10 chances that a precursor reacts at a collision were 4.2 decades off, too high in 8, which misses, and is no better than guessing one value for all (rev-vdW-DF2 was 4.0 decades off, too high in 8, and misses). About half of those references are our estimates from the dose that saturates a face, whereas the calculation is for its best site. The 12 chances that H₂ or CH₄ reacts at a collision with a metal were 1.6 decades off, too high in 12, which passes (rev-vdW-DF2 was 1.0 decades off, too high in 10, and passes). The 43 full layers' densities were 27% off, which misses. On metals the outcome was right for 42 of 43 molecules that react on heating, and 18 of 27 that leave whole, which misses. Another 5 of its slowest cases hadn't ended. No rate was checked for a precursor of Mo, Ru or Hf, on a native oxide, or for any precursor on a layer. The SiO₂ slab isn't in its lowest form. The values here count from the slab as it was prepared, unless they say otherwise.", "definitions": "Energies are electronic ones, in eV, with no zero-point term. A binding energy, a top and a reaction energy count from the surface and the molecule apart, and are negative where they lie lower. A reaction's top is its highest saddle, or what stands in for one, and its products may lie higher still. Its barrier is that top above the whole molecule's bound state, as it's given. No barrier was searched between that state and the gas or a path's start, so the desorption barrier is taken as the binding's size. A reaction's values are those of the site where its path was followed, and its product may lie lower at another. A table of the fastest reaction's rates takes each method's own fastest at each temperature. But on a layer each reaction's way in from the gas was followed too, and gives the top where it's the harder step. A layer's loss counts from the intact layer, with any co-reactant apart. It's that of one of the better-held molecules, so a weaker one may go sooner, and the last ones later. A method that has no value for it is given r²SCAN+rVV10's in the fates. Those and the uptakes are a freshly dosed layer's, before any co-reactant. A star marks what is bound to the surface, and ·H a molecule or ligand that has taken up a hydrogen.", "rates": {"about": "Rates are by transition-state theory, from each named method's energies on r²SCAN+rVV10's structures, with a value for each temperature. The spread is the range of the methods' logarithms. rev-vdW-DF2 and optB88-vdW are close kin, so their agreement shows little. Gases are ideal, with their translation, rigid rotation, symmetry number and spin. Calculated vibrations are r²SCAN+rVV10's harmonic ones, of the whole molecule and of the surface's light atoms that it engages. A small imaginary one counts as real, and any under 50 cm⁻¹ is raised to that. Vibrations from the clean face are r²SCAN+rVV10's harmonic ones for the same sort of state without the inhibitor, so they leave out any entropy that crowding takes. Estimated vibrations come from a rule of ours, which turns a gas's rigid motions into soft vibrations and is fitted to calculated ones, so their prefactors are only typical ones. On 919 calculated states, most of them outside that fit, it misses the free energy's thermal part by 12% on average (about 13-fold in a rate at 280 °C), and by far more with bulky ligands, so it's shifted to match a like calculated state where there is one. Every site is taken to cover 0.2 nm², to match the calculated one, to ignore its neighbours and to trap each molecule that strikes it while it's empty. Desorption follows from that by detailed balance. “At once” marks a constant over kT/h, about 10¹³ s⁻¹, where this theory fails and no spread is given. A reaction's rate is how fast an unreacted site is converted for good, if that were its only reaction. A product can fall back until its by-product leaves, or until a further step uses it up, which is assumed to take a second. Only the time that a site spends unreacted is counted, unless a reaction's note says otherwise, so a rate can exceed that step's. A reaction with no barrier, whose product lies below the bound molecule, is taken straight from the gas, with no wait as that molecule, so its rate is an upper limit. A layer's group that leaves as a molecule counts as lost only once it's in the gas. The rate includes the wait for a molecule, so it can't exceed the collisions, and methods that all reach that limit may still differ on the barrier. Tunnelling, other conformers and a weakly bound molecule's free gliding are left out, so the spread isn't the whole error. These are single steps on an ideal face, and not rates of growth.", "celsius": [150, 250, 350], "pressures_Pa": {"precursor": 10, "inhibitor": 100}}, "surfaces": {"W(110)": {"is": "bare W(110)", "work_function_eV": {"r²SCAN+rVV10": 4.99}}, "SiO₂": {"is": "amorphous SiO₂ with 4.1 OH per nm²", "note": "This is one patch of 1.5 nm² of one glass, whose sites differ from each other and from other patches'. It has strained small rings, and hollows about 5 Å deep.", "slab's_band_edges_from_the_vacuum_eV": {"r²SCAN+rVV10": {"highest_filled": -8.15, "lowest_empty": -1.93}, "HSE06-D3(BJ)": {"highest_filled": -9.09, "lowest_empty": -1.75}}}}, "precursor_on_the_clean_surfaces": {"W(110)": {"cell": "1.13 nm², 64 atoms before the gas, 3×3 k-points and 510 eV", "whole_molecule": {"held_by": "4 bonds between its Hf and the face's W and 3 bonds between its Cl and the face's W", "shortest_distances_Å": {"its Hf to the face's W": 2.76, "its Cl to the face's W": 2.51}, "its_most_stretched_bond": "Hf–Cl, by 10%", "bader_charge_of_the_bound_molecule_e": -0.65, "binding_energy_eV": {"r²SCAN+rVV10": -3.09, "rev-vdW-DF2": -2.74, "optB88-vdW": -2.7, "spread": "0.39 eV (13%)"}, "vibrations": "calculated", "desorption": {"log10_prefactor_per_second_at_250_C": 17.4, "log10_rate_constant_per_second": {"r²SCAN+rVV10": [-18.1, -11.3, -6.7], "rev-vdW-DF2": [-14.0, -8.0, -3.9], "optB88-vdW": [-13.5, -7.6, -3.6], "spread": [4.6, 3.7, 3.1]}}}, "fastest_reaction_by_r²SCAN+rVV10_at_250_C": {"equation": "HfCl₄ → HfCl₃* + Cl*", "doubts": ["Some of these results are doubtful; see the notes after them."], "sort": "scission of its Hf–Cl bond", "lengths_at_its_top_Å": {"Hf–Cl, parting": 3.27}, "bader_charge_of_the_gas's_atoms_at_its_end_e": -1.16, "reaction_energy_eV": {"rev-vdW-DF2": -2.66, "optB88-vdW": -2.48}, "vibrations": "calculated", "log10_prefactor_per_second_at_250_C": 12.2, "notes_on_the_results": {"doubts": ["By r²SCAN+rVV10 at 250 °C its product mostly falls back, so its rate rests on the assumed further step, and would be higher if that is quicker, as when its parts move apart on the metal or one of them desorbs."]}}}, "SiO₂": {"cell": "1.45 nm², 101 atoms before the gas, 1×1 k-points and 540 eV", "whole_molecule": {"held_by": "2 bonds between its Hf and the face's O and 2 hydrogen bonds between its Cl and the face's H", "shortest_distances_Å": {"its Hf to the face's O": 2.32, "its Cl to the face's H": 2.36}, "its_most_stretched_bond": "Hf–Cl, by 6%", "bader_charge_of_the_bound_molecule_e": -0.04, "binding_energy_eV": {"r²SCAN+rVV10": -1.32, "rev-vdW-DF2": -1.03, "optB88-vdW": -1.28, "HSE06-D3(BJ)": -1.36, "ωB97M-V": -1.44, "spread": "0.41 eV (31%)"}, "vibrations": "calculated", "desorption": {"log10_prefactor_per_second_at_250_C": 17.4, "log10_rate_constant_per_second": {"r²SCAN+rVV10": [3.0, 5.7, 7.6], "rev-vdW-DF2": [6.4, 8.5, 9.9], "optB88-vdW": [3.5, 6.2, 8.0], "HSE06-D3(BJ)": [2.5, 5.4, 7.3], "ωB97M-V": [1.6, 4.6, 6.7], "spread": [4.8, 3.9, 3.2]}}}, "fastest_reaction_by_r²SCAN+rVV10_at_250_C": {"equation": "O–H* + HfCl₄ → O–HfCl₃* + HCl", "sort": "exchange of its Cl with the face's O–H", "lengths_at_its_top_Å": {"O–H, parting": 1.39, "H–Cl, forming": 1.43, "Hf–O, forming": 2.1}, "reaction_energy_with_the_by_product_in_the_gas_eV": {"r²SCAN+rVV10": -0.56, "rev-vdW-DF2": -0.43, "optB88-vdW": -0.59, "HSE06-D3(BJ)": -0.66, "ωB97M-V": -0.67, "spread": "0.24 eV (43%)"}, "desorption_barrier_of_the_by_product_eV": {"r²SCAN+rVV10": 0.5, "rev-vdW-DF2": 0.4, "optB88-vdW": 0.49, "HSE06-D3(BJ)": 0.43, "ωB97M-V": 0.49, "spread": "0.10 eV (20%)"}, "vibrations": "calculated", "log10_prefactor_per_second_at_250_C": 12.5}}}, "inhibitor_on_the_clean_surfaces": {"W(110)": {"cell": "1.13 nm², 64 atoms before the gas, 3×3 k-points and 510 eV", "doubts": ["Some of these results are doubtful; see the notes after them."], "whole_molecule": {"held_by": "3 bonds between its S and the face's W", "shortest_distances_Å": {"its S to the face's W": 2.39}, "its_most_stretched_bond": "S–S, by 14%", "bader_charge_of_the_bound_molecule_e": -0.54, "binding_energy_eV": {"r²SCAN+rVV10": -2.51, "rev-vdW-DF2": -2.17, "optB88-vdW": -2.12, "spread": "0.39 eV (16%)"}, "vibrations": "calculated", "desorption": {"log10_prefactor_per_second_at_250_C": 17.7, "log10_rate_constant_per_second": {"r²SCAN+rVV10": [-11.8, -6.2, -2.3], "rev-vdW-DF2": [-7.8, -2.9, 0.4], "optB88-vdW": [-7.2, -2.4, 0.8], "spread": [4.6, 3.8, 3.1]}}}, "fastest_reaction_by_r²SCAN+rVV10_at_250_C": {"equation": "Et₂S₂ → C₂H₅S* + C₂H₅S*", "doubts": ["Some of these results are doubtful; see the notes after them."], "sort": "scission of its S–S bond", "bader_charge_of_the_gas's_atoms_at_its_end_e": -1.19, "reaction_energy_eV": {"r²SCAN+rVV10": -5.51, "rev-vdW-DF2": -4.95, "optB88-vdW": -4.85, "spread": "0.66 eV (12%)"}, "vibrations": "calculated", "notes_on_the_results": {"doubts": ["No barrier was found on the path to its product, so its rate is an upper limit.", "Its reaction energy is that of a lower form of the product, to which no way was calculated."]}}, "notes_on_the_results": {"doubts": ["The search for poses also met a reacted state (Et₂S₂ → C₂H₅S* + C₂H₅S*) at about -5.8 eV in r²SCAN+rVV10, below the bound molecule and every product on the surface that is given. No path to it is given, so the molecule may be held more firmly than these values and rates suggest."]}}, "SiO₂": {"cell": "1.45 nm², 101 atoms before the gas, 1×1 k-points and 540 eV", "whole_molecule": {"held_by": "2 hydrogen bonds between its S and the face's H", "shortest_distances_Å": {"its S to the face's H": 2.28}, "bader_charge_of_the_bound_molecule_e": 0.09, "binding_energy_eV": {"r²SCAN+rVV10": -1.04, "rev-vdW-DF2": -1.01, "optB88-vdW": -1.28, "HSE06-D3(BJ)": -1.19, "ωB97M-V": -1.06, "spread": "0.27 eV (26%)"}, "vibrations": "calculated", "desorption": {"log10_prefactor_per_second_at_250_C": 16.9, "log10_rate_constant_per_second": {"r²SCAN+rVV10": [5.9, 8.1, 9.5], "rev-vdW-DF2": [6.3, 8.4, 9.7], "optB88-vdW": [3.0, 5.7, 7.5], "HSE06-D3(BJ)": [4.1, 6.6, 8.2], "ωB97M-V": [5.7, 7.9, 9.3], "spread": [3.3, 2.7, 2.2]}}}, "reactions": "None was found, of the sorts that are searched."}}, "inhibitor_layers": {"W(110)": {"form": "a layer of C₂H₅S from Et₂S₂, held by S–W bonds (Et₂S₂ → 2 C₂H₅S*)", "molecules_in_the_cell": 4, "molecules_per_nm2": 2.7, "height_Å": 5.2, "bonds_to_the_face": {"S–W": {"for_each_molecule": 5.8, "mean_Å": 2.48}}, "share_of_the_face_hidden_from_above": 0.93, "widest_opening_from_above_Å": 1.1, "widest_opening_with_one_missing_Å": 2.8, "energy_of_adding_the_first_eV": {"r²SCAN+rVV10": -5.58, "rev-vdW-DF2": -5.04, "optB88-vdW": -4.94, "spread": "0.64 eV (11%)"}, "loss_by_heat": {"equation": "C₂H₅S* → C₂H₅* + S*", "doubts": ["Some of these results are doubtful; see the notes after them."], "reaction_energy_eV": {"rev-vdW-DF2": -0.71, "optB88-vdW": -0.7}, "vibrations": "calculated and estimated", "log10_rate_of_crossing_its_top_per_molecule_per_second": {"rev-vdW-DF2": [10.6], "optB88-vdW": [10.6]}, "notes_on_the_results": {"doubts": ["By r²SCAN+rVV10 at 250 °C its product mostly falls back, so its rate of crossing is an upper limit on its decomposing by this path.", "In C₂H₅S* → C₂H₅* + S* nothing was followed to the gas. Its products lie where the path ended, which may be far above their lowest places. So the molecule may decompose nearly as fast as it crosses that top.", "The layer is crowded, in that its weakest molecule gains 1.1 eV less than a lone one in r²SCAN+rVV10. Any one molecule's loss can relieve that, so a fast loss may only thin the layer.", "Some states of C₂H₅S* → C₂H₄ + SH* were found at another of the layer's molecules than its first path, so the atoms that are listed for those may be a bystander's."]}}}, "SiO₂": {"no_layer": "No layer was built, since by r²SCAN+rVV10 the whole molecule leaves within a second even at 100 °C, and no reaction that was found would leave a lasting product within an hour at 1 kPa and up to 400 °C."}}, "precursor_on_a_full_layer": {"W(110)": {"note": "These take the layer as given, though r²SCAN+rVV10 doesn't show it to stay at 150 or 250 or 350 °C.", "cell": "1.48 nm², with 148 atoms in the slab and its layer, 2×2 k-points and a cutoff of 510 eV", "whole_molecule": {"held_by": "no bond or hydrogen bond, going by distances", "shortest_distances_Å": {"its Hf to an inhibitor's H": 3.07}, "height_of_its_Hf_above_the_undisturbed_layer's_highest_heavy_atom_Å": 2.5, "bader_charge_of_the_bound_molecule_e": -0.07, "binding_energy_eV": {"r²SCAN+rVV10": -0.45, "rev-vdW-DF2": -0.43, "optB88-vdW": -0.62, "spread": "0.19 eV (42%)"}, "vibrations": "estimated", "desorption": {"log10_rate_constant_per_second": {"r²SCAN+rVV10": [12.4, "at once", "at once"], "rev-vdW-DF2": [12.7, "at once", "at once"], "optB88-vdW": [10.4, 11.6, 12.4], "spread": [2.3, null, null]}}}}}, "precursor_on_a_layer_with_one_molecule_missing": {"W(110)": {"note": "These take the layer as given, though r²SCAN+rVV10 doesn't show it to stay at 150 or 250 or 350 °C.", "cell": "1.48 nm², with 132 atoms in the slab and its layer, 2×2 k-points and a cutoff of 510 eV", "not_searched": ["No further reaction was searched, since in the learned potential the precursor reacts freely with the face itself."], "whole_molecule": {"held_by": "no bond or hydrogen bond, going by distances", "shortest_distances_Å": {"its Cl to the face's W": 3.39}, "height_of_its_Hf_above_the_undisturbed_layer's_highest_heavy_atom_Å": 1.1, "bader_charge_of_the_bound_molecule_e": -0.09, "binding_energy_eV": {"r²SCAN+rVV10": -0.61, "rev-vdW-DF2": -0.5, "optB88-vdW": -0.71, "spread": "0.21 eV (34%)"}, "vibrations": "estimated", "desorption": {"log10_prefactor_per_second_at_250_C": 16.5, "log10_rate_constant_per_second": {"r²SCAN+rVV10": [10.5, 11.6, 12.4], "rev-vdW-DF2": [11.8, 12.7, "at once"], "optB88-vdW": [9.3, 10.7, 11.6], "spread": [2.5, 2.0, null]}}}, "notes_on_the_results": {"doubts": ["The whole precursor binds more strongly once it has entered between the inhibitors, which is listed as a reaction."]}}}, "comparison": {"about": "These are calculated steps on ideal slabs, and no forecast of whether or where a film grows, even where the methods agree. A rule that we built on such steps called 22 of 50 published cases of selective deposition rightly (44%), where always saying “no selectivity” gets 25. What follows comes from the same states as the rates above. The precursor's uptake is how often an empty site gains it for at least a second. Where the bound molecule stays that long, every collision is assumed to count, less any that a calculated saddle before that state turns back. Otherwise it's the collisions times the chance of its likeliest reaction that leaves its central atom there. It has a range where a product can fall back or carry that atom off, or where the whole molecule, if it ignored its neighbours, would fill most sites but leaves within a second, as the further step that uses that state up takes a second or no time. Where r²SCAN+rVV10 has a by-product leave within that second, its calculated exit is the further step, and gives no range. By our own criterion the inhibitor stays where a lone molecule takes the layer's form within 100 s at 100 Pa, and then can't return to the gas within a second. A form that loses an H to a metal, or an acidic one to a bare metallic nitride's N or a metal's adsorbed O (whose hop to the metal is assumed), stays instead unless it's over 0.2 eV uphill in free energy, with that H adsorbed or gone as H₂ at 0.1 Pa, and always where we lack the H's energy. The layer is then taken to be complete, unless heat removes one of its molecules, or takes one over the top of a scission on a metal (other than a β hydrogen's), within a second, which may only thin it, and the precursor then has no rate. Nor has it where a form that wouldn't last crosses such a top, or loses one of two fragments other than H, sooner than it returns to the gas. Otherwise, where no form stays the surface is taken to be clean, though a few molecules may still break there, and where only another form does, whose layer wasn't calculated, the precursor has no rate. A layer is full by our own cut-off on what a further molecule gains, and a missing molecule's site is as it was before the inhibitor came. Further bonds, cross-links and reactions of a molecule's leftover ligands are left out, and only a few sorts of loss were searched. A form that has given off a by-product is assumed not to return, though on a hydroxylated oxide it might, by taking a neighbouring OH's proton.", "the_inhibitor's_fate": {"W(110)": {"r²SCAN+rVV10": ["thins or decomposes", "thins or decomposes", "thins or decomposes"], "rev-vdW-DF2": ["thins or decomposes", "thins or decomposes", "thins or decomposes"], "optB88-vdW": ["thins or decomposes", "thins or decomposes", "thins or decomposes"]}, "SiO₂": {"r²SCAN+rVV10": ["doesn't stay", "doesn't stay", "doesn't stay"], "rev-vdW-DF2": ["doesn't stay", "doesn't stay", "doesn't stay"], "optB88-vdW": ["doesn't stay", "doesn't stay", "doesn't stay"], "HSE06-D3(BJ)": ["doesn't stay", "doesn't stay", "doesn't stay"], "ωB97M-V": ["doesn't stay", "doesn't stay", "doesn't stay"]}}, "log10_of_the_precursor's_uptake_on_W(110)_over_that_on_SiO₂": {"without the inhibitor": {"r²SCAN+rVV10": [0.0, 0.0, 0.0], "rev-vdW-DF2": [0.1, 0.4, 1.0], "optB88-vdW": [0.0, 0.0, 0.1], "spread": [0.1, 0.4, 1.0]}}, "at_250_C": {"without the inhibitor": "By r²SCAN+rVV10, on W(110) the precursor binds by 3.1 eV and stays, and is assumed to be taken up at every collision, which is an upper limit, as any barrier on its way in is left out. On SiO₂ the precursor is taken up by reacting (O–H* + HfCl₄ → O–HfCl₃* + HCl), at about 10^4 s⁻¹. Its calculated uptake is within tenfold on the two by all 3 methods. It's over 1 s⁻¹ on both by all 3 methods."}}}